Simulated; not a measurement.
{"formula": "FeTa4Te4", "space_group": "Pbam", "property": "orbital make-up of the electronic states", "method": {"name": "r²SCAN+rVV10, with Löwdin's projections of the states", "program": "our DFT code", "known_error": "In our tests on 61 crystals, our DFT code and VASP agreed within 0.05 eV on a centre and 1 point on a share nine times in ten, but another choice of orbitals often changes a share by 10 to 60% of itself, and typically moves a centre by 0.1 eV, or by 0.3 for an early metal's d and 0.7 for a metal's p."}, "notes": ["Our DFT code projects the states on free atoms' orbitals, made orthogonal by Löwdin's method, and our own script averages over energy, so counts and shares are approximate.", "A shell's centre is the mean energy of the middle 80% of its filled states, over all its element's atoms, and its marks are the means around their 10% and 90% points. Its count includes its share of the bonds, so a formally empty shell has one too.", "Energies are from the Fermi level, and states are counted down to −12 eV, or −17 for Ta 5d, Te 5s and Te 5p. A shell may have gaps between its marks, so its centre is a mean and needn't be a level. Weight in a distant band can pull a mark far out, and the centre too.", "Densities of states are of both spins, and are converged to about 5%, except beside narrow peaks and in dips. Those at the Fermi level are averaged over about 0.1 eV, so beside a steep edge they take in its tail.", "The rest of the states lies in shells that aren't named, such as most elements' outer s, or in no orbital, as between the atoms. Most metals' empty p shells aren't projected on, so their neighbours' counts and shares take in part of that weight.", "These states are calculated without spin–orbit coupling, which would split Ta 5d and Te 5p.", "The remaining notes are on the crystal's structure and ground state.", "r²SCAN+rVV10 can give a metal moments that are too large, or that the real one lacks, and can choose the wrong order."], "caution": "The crystal's structure or ground state is in some doubt; see the notes after the results.", "structure": {"cell": {"a": 10.6, "b": 18.457, "c": 4.81}, "sites": [["Fe", "4e", 0, 0, 0.25], ["Ta", "4g", 0.0647, 0.118, 0], ["Ta", "4g", 0.2073, 0.9637, 0], ["Ta", "4h", 0.1005, 0.8908, 0.5], ["Ta", "4h", 0.192, 0.0581, 0.5], ["Te", "4g", 0.1727, 0.8116, 0], ["Te", "4g", 0.1678, 0.6002, 0], ["Te", "4h", 0.1088, 0.2048, 0.5], ["Te", "4h", 0.1435, 0.4358, 0.5]], "relaxed_in": "r²SCAN+rVV10", "starting_structure": "a calculated one from the Materials Project"}, "values": {"filled_shells": {"Fe 3d": {"electrons_per_atom": 6.8, "centre_eV": -2.5, "lower_mark_eV": -4.1, "upper_mark_eV": -0.4}, "Ta 5d": {"electrons_per_atom": 4.0, "centre_eV": -2.63, "lower_mark_eV": -5.9, "upper_mark_eV": -0.6}, "Te 5s": {"electrons_per_atom": 1.8, "centre_eV": -11.44, "lower_mark_eV": -12.3, "upper_mark_eV": -7.0}, "Te 5p": {"electrons_per_atom": 4.3, "centre_eV": -3.06, "lower_mark_eV": -5.2, "upper_mark_eV": -1.1}}, "states_at_the_fermi_level_per_eV_per_atom": 0.25, "mean_states_per_eV_per_atom_in_ranges_from_the_fermi_level": {"−1.5 to 0 eV": 0.7, "−0.3 to 0 eV": 0.72, "0 to 0.3 eV": 0.28, "0 to 1.5 eV": 0.53}, "shares_at_the_fermi_level_percent": {"Ta 5d": 63, "Te 5p": 23, "Fe 3d": 11, "the rest": 1}, "states_at_the_fermi_level_per_eV_per_atom_of_its_element": {"Fe 3d": 0.26, "Ta 5d": 0.36, "Te 5s": 0.001, "Te 5p": 0.13}}, "ground_state": {"method": "r²SCAN+rVV10", "program": "our DFT code", "energy_above_hull_meV_per_atom": 0, "magnetic_order": "antiferromagnetic"}, "notes_on_the_results": {"notes": ["Within 1.5 eV of the Fermi level the density of states, per eV and atom and averaged over about 0.1 eV, is highest (1.14) at the lower end of that range. Within 1.5 eV of the Fermi level it is lowest (0.25) at the Fermi level.", "The remaining notes are on the crystal's structure and ground state.", "Against the structure on which the magnetic orders were first compared, the lowest one's relaxation strains the crystal by up to 1.2% and shifts atoms by up to 0.05 Å."]}, "run_times": {"this_property": ["Our DFT code, r²SCAN+rVV10 single point with density of states (36 atoms, 96 k-points, 392-point k-mesh for the density of states, spin-polarised): 38 min on 16 vCPUs (AMD EPYC)."]}}